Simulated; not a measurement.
{"formula": "Sr3LaNi2O8", "space_group": "Amm2", "property": "relaxed structure and formation energy", "method": {"name": "r²SCAN+U (U = 2.4 eV on Ni)", "program": "dft", "known_error": "On oxides and halides with a U in our tests, it missed measured formation enthalpies by 0.03 eV per atom and volumes by 1% on average. Its competing phases and elements may have used one too. Put on one zero, their energies agreed within 0.13 meV per atom in nine of ten, but about one magnetic run in fifty ended in another state."}, "notes": ["A learned potential took the relaxation's first steps, and DFT finished it. No distortion of lower symmetry was looked for, except any that an order of spins or orbitals brings, so the crystal may be unstable against one.", "The hull is built from a list of measured and predicted phases of these elements, in the same method. Most of those were relaxed by a learned potential and then loosely by DFT, which in a few left the potential's cell as it was.", "The energies of the metals with a U, and of O₂, F₂ and Cl₂, each have a shift that is fitted to measured formation enthalpies.", "The states at the Fermi level are averaged over about 0.1 eV.", "A label such as Sr1 counts that element's sites, in the structure's order.", "The formation energy is relative to fcc Sr (ferromagnetic in r²SCAN, unlike the real metal; the moments lower that metal by about 8 meV per Sr atom), double hcp La, Ni's fitted energy and O₂'s fitted energy.", "Our list of phases has no other structure of this formula, so none was compared.", "The relaxed crystal is itself among the listed phases, one from the Materials Project.", "r²SCAN+U can choose the wrong magnetic order, or give one to a crystal that really has none."], "caution": "Some of these results are doubtful; see the notes after them.", "structure": {"cell": {"a": 5.41, "b": 5.415, "c": 12.275}, "sites": [["Sr", "2a", 0, 0, 0], ["Sr", "2a", 0, 0, 0.2802], ["Sr", "2b", 0.5, 0, 0.4964], ["La", "2b", 0.5, 0, 0.7773], ["Ni", "2a", 0, 0, 0.6367], ["Ni", "2b", 0.5, 0, 0.1359], ["O", "2a", 0, 0, 0.4815], ["O", "2a", 0, 0, 0.797], ["O", "2b", 0.5, 0, 0.2946], ["O", "2b", 0.5, 0, 0.9748], ["O", "8f", 0.2544, 0.2455, 0.6414]], "relaxed_in": "r²SCAN+U (U = 2.4 eV on Ni)", "before_relaxation": {"source": "a calculated one from the Materials Project", "space_group": "Amm2", "cell": {"a": 5.48, "b": 5.479, "c": 12.391}, "sites": [["Sr", "2a", 0, 0, 0], ["Sr", "2a", 0, 0, 0.2804], ["Sr", "2b", 0.5, 0, 0.4972], ["La", "2b", 0.5, 0, 0.7777], ["Ni", "2a", 0, 0, 0.6373], ["Ni", "2b", 0.5, 0, 0.1362], ["O", "2a", 0, 0, 0.4804], ["O", "2a", 0, 0, 0.799], ["O", "2b", 0.5, 0, 0.2975], ["O", "2b", 0.5, 0, 0.9718], ["O", "8f", 0.2548, 0.2451, 0.6422]]}}, "values": {"formation_energy_eV_per_atom": -2.444, "energy_above_hull_meV_per_atom": 0, "band_gap_eV": 0.0, "states_at_fermi_level_per_eV_per_atom": 0.07, "unenhanced_sommerfeld_coefficient_mJ_per_K2_per_mol_of_atoms": 0.17, "density_g_per_cm3": 5.98, "volume_Å3_per_atom": 12.84, "magnetic_order": "ferromagnetic", "kind_of_order_is_decided_in_this_method": false, "net_moment_μB_per_formula_unit": 1.0, "dimensions_of_bonding": 3, "is_polar": true, "nearest_neighbours_Å": {"Ni–O": 1.91, "La–O": 2.42, "Sr–O": 2.47}, "neighbours": {"Sr1, Sr2 and Sr3": "9 O at 2.47 to 2.72 Å", "La": "9 O (1 at 2.42, 4 at 2.51 and 4 at 2.72 Å)", "Ni1 and Ni2": "6 O at 1.91 to 1.98 Å [NiO₆ octahedron]", "O1": "1 Ni at 1.91 Å and 5 Sr (1 at 2.47, 2 at 2.71 and 2 at 2.72 Å)", "O2 and O3": "1 Ni at 1.95 to 1.97 Å, 3 Sr at 2.48 to 2.72 Å and 2 La at 2.72 Å", "O4": "1 Ni at 1.98 Å, 1 La at 2.42 Å and 4 Sr at 2.72 Å", "O5": "2 Ni at 1.91 and 1.92 Å (176° apart), 1 La at 2.51 Å and 3 Sr (2 at 2.59 and 1 at 2.61 Å)"}, "shortest_distances_of_other_pairs_Å": {"Sr–Ni": 3.18, "La–Ni": 3.21, "Sr–Sr": 3.44, "Sr–La": 3.45, "Ni–Ni": 3.83}, "lowest_mixture_of_other_formulas": [{"formula": "SrLaNiO4", "space_group": "Cmmm", "share_of_atoms": 0.5, "formation_energy_eV_per_atom": -2.673, "structure_is_from": "our own calculations"}, {"formula": "Sr4Ni3O9", "space_group": "P321", "share_of_atoms": 0.381, "formation_energy_eV_per_atom": -2.105, "structure_is_from": "the Materials Project"}, {"formula": "SrO2", "space_group": "C2/c", "share_of_atoms": 0.071, "formation_energy_eV_per_atom": -2.196, "structure_is_from": "OQMD"}, {"formula": "SrO", "space_group": "Fm-3m", "share_of_atoms": 0.048, "formation_energy_eV_per_atom": -3.05, "structure_is_from": "the Materials Project"}], "energy_above_that_mixture_meV_per_atom": -4}, "notes_on_the_results": {"notes": ["Through its 9 O, Sr1 shares faces with 5 Sr and 4 Ni, edges with 2 Sr and 2 La, and corners with 4 Sr, 4 La and 1 Ni. Through its 9 O, Sr2 shares faces with 1 Sr, 4 La and 4 Ni, edges with 4 Sr, and corners with 8 Sr and 1 Ni. Through its 9 O, Sr3 shares faces with 4 Sr, 1 La and 4 Ni, edges with 2 Sr and 2 La, and corners with 8 Sr and 1 Ni. Through its 9 O, La shares faces with 5 Sr and 4 Ni, edges with 4 Sr, and corners with 4 Sr, 4 La and 1 Ni. Through its 6 O, Ni1 shares faces with 6 Sr and 2 La, and corners with 2 Sr and 4 Ni (Ni–O–Ni 176°). Through its 6 O, Ni2 shares faces with 6 Sr and 2 La, and corners with 1 Sr, 1 La and 4 Ni (Ni–O–Ni 176°).", "The SrO₂ in the mixture lies 9 meV per atom below a measured form, which is in space group I4/mmm (COD 1010114).", "The magnetic order is undecided, since the lowest states are too close to rank with confidence.", "Occupations of the d shells' natural orbitals, out of 1 for each spin, with U = 2.4 eV on Ni: Ni1, majority 1.00 × 3, 0.81, 0.71 and minority 1.00 × 3, 0.36, 0.27; Ni2, majority 1.00 × 3, 0.82, 0.74 and minority 1.00 × 3, 0.33, 0.26.", "The electrons with a U may settle in several states, and this is the lowest that a search found in this cell.", "The crystal comes out as a metal with its U, which suits insulators: a U favours moments, and an order of charges or orbitals that would open a gap can be missed."]}, "run_times": {"relaxation_and_ground_state": ["r²SCAN+U single point, 23 runs (14 atoms): from 15 s (36 k-points, spin-polarised, light settings) to 50 s (48 k-points, spin-polarised) on 4 vCPUs, summing to 12 min.", "r²SCAN+U single point, 12 runs (spin-polarised): from 17 s (14 atoms, 288 k-points, light settings) to 2.5 min (28 atoms, 288 k-points) on 16 vCPUs (AMD EPYC), summing to 9.9 min.", "r²SCAN+U search for the lowest filling of the orbitals, 3 runs (14 atoms, 3×3×3 k-mesh, spin-polarised, light settings): 20 to 73 s each on 4 vCPUs (AMD EPYC), summing to 2.4 min.", "r²SCAN+U relaxation, 3 runs (spin-polarised): from 33 s (14 atoms, 200 k-points, 5 steps) to 4.7 min (28 atoms, 288 k-points, 7 steps) on 16 vCPUs (AMD EPYC), summing to 7.4 min.", "r²SCAN+U single point with band energies, 2 runs (14 atoms, 504 k-points, spin-polarised): 34 s (bands at 15 k-points) and 68 s (bands at 211 k-points) on 16 vCPUs (AMD EPYC).", "Together these used 6.0 vCPU-hours."]}}